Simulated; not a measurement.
{"formula": "LiCaI3", "space_group": "P2_1/m", "property": "spin–orbit splittings at the band edges", "method": {"name": "r²SCAN with spin–orbit coupling", "program": "dft", "known_error": "In our tests on 11 semiconductors with no atom heavier than tellurium, r²SCAN's split-off energies were typically 5% under the measured ones (in Carrier and Wei, arXiv:cond-mat/0403409), while its gaps are usually too narrow, and its spin splittings have had only one test against measurement (Sakano et al., arXiv:1205.3005)."}, "notes": ["The bands, and so the gap, were made self-consistent with spin–orbit coupling, with no atom moved.", "The crystal has an inversion, which with time reversal keeps every level twofold, so no band's spins are split.", "The remaining notes are on the crystal's structure and ground state.", "The gap of a halide in r²SCAN+rVV10 is typically 25 to 35% too narrow, by our tests.", "With spin–orbit coupling a gap in r²SCAN+rVV10 is usually too narrow, so it needn't be nearer the real one than the gap without."], "caution": "Some of these results are doubtful; see the notes after them.", "structure": {"cell": {"a": 7.579, "b": 4.543, "c": 10.767, "beta": 93.02}, "sites": [["Li", "2e", 0.1313, 0.25, 0.415], ["Ca", "2e", 0.4016, 0.25, 0.8315], ["I", "2e", 0.0456, 0.25, 0.6665], ["I", "2e", 0.467, 0.25, 0.337], ["I", "2e", 0.7491, 0.25, 0.002]], "relaxed_in": "r²SCAN+rVV10", "starting_structure": "a calculated one from the Alexandria database"}, "values": {"r²SCAN_gap_without_the_coupling_eV": 4.13, "r²SCAN_gap_with_the_coupling_eV": 3.86, "valence_top_at": "Γ", "conduction_bottom_at": "Γ", "valence_spin_splitting_meV": 0, "valence_spin_splitting_coefficient_α_eV_Å": 0, "conduction_spin_splitting_meV": 0, "conduction_spin_splitting_coefficient_α_eV_Å": 0}, "ground_state": {"method": "r²SCAN+rVV10", "program": "dft", "energy_above_hull_meV_per_atom": 17, "magnetic_order": "none"}, "notes_on_the_results": {"notes": ["Without the coupling, the valence edge at Γ has three levels within 233 meV. With it, the second pair of levels there lies 134 meV lower than the first, and the third 386 meV lower. The closest fit to one threefold level has a split-off energy of 278 meV. That doesn't count as a value, since without the coupling another level lies only 51 meV beyond them, and may be among those pairs.", "Without the coupling, the conduction edge isn't a threefold level that lies clear of the other bands, so it gets no split-off energy."]}, "run_times": {"this_property": ["r²SCAN single point, 2 runs (10 atoms): 12 s (24 k-points) and 28 s (96 k-points) on 4 vCPUs (Intel Xeon).", "r²SCAN single point with band energies (10 atoms, 24 k-points, bands at 68 k-points): 16 s on 16 vCPUs (Intel Xeon).", "r²SCAN single point with band energies (10 atoms, 24 k-points, bands at 5 k-points): 30 s on 4 vCPUs (Intel Xeon).", "r²SCAN+SOC single point with band energies (10 atoms, 24 k-points, with a search for the band edges over many further k-points): 8 s on 16 vCPUs (AMD EPYC).", "Together these used 11 vCPU-minutes."]}}